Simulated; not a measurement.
{"material": "amorphous SiO₂/largely crystalline HfO₂ with an oxide layer of 75% Lu and 25% Ge", "family": "dipole layers between amorphous silica and largely crystalline hafnia", "design": {"dopant": "Ge", "codopant": "Lu", "share": 75}, "added_cations_1e14_per_cm2": {"Ge": 1.81, "Lu": 5.44}, "method": "Learned potentials made this structure. NEP89 quenched the two films, and PET-MAD relaxed them, and then, with every mass set to 25 u, melted the middle of the stack at 5000 K, held it at 3200 K for 4.5 ps, cooled it to 1400 K in 9 ps and then to 100 K, and relaxed it. r²SCAN at 500 eV (PAW, Γ point, dipole correction) then relaxed it for up to 12 steps, towards 0.12 eV/Å. Atoms tagged 0 stayed where the potentials put them, and those tagged 2 moved as one body. The undoped stacks' and crystalline oxides' values were calculated beforehand in the DFT code, with the same PAW files. A threshold shift is the vacuum step of a blank, which is the same stack with a layer of HfO₂, less this stack's.", "check_against_measurements": "This method missed its check: for six elements, differences between mean shifts were 0.32 V off, where 0.25 was allowed and predicting no change gives 0.44. That supports a large change's direction, and not its size. The other quantities are unchecked. No measured shift was compared for Ge. No measured shift was compared for Lu.", "limits": "There is no silicon channel, gate metal or fixed charge, and the layer was put at the interface by hand. The potentials have no explicit long-range electrostatics. PET-MAD's energies favour large dipoles more than r²SCAN's do, so it probably exaggerates differences between layers. The slab's free faces can set its gap. The melt's height is fixed by an assumed volume for each oxide, which the added thickness mostly repeats.", "note": "This is one small glass. Its step scatters from glass to glass by 0.6 to 1.2 V, depending on the layer, so only the mean of many is a prediction. A state's shares are as the DFT code divides it among the atoms, and another division would give other shares.", "zero_of_the_shifts": "The blank only adds HfO₂ to HfO₂, which should shift nothing, yet its vacuum step lies 0.26 ± 0.05 V from that of the stack with no layer, for an unknown cause. So the zero of these shifts is unsure by about that much, and those from the blank were mostly more negative than the measured ones. This layer's mean shift is negative from the blank and positive from the stack with no layer, so the calculation doesn't show which way it moves a threshold.", "threshold_shift_of_all_cells_V": {"mean": -0.256, "standard_error": 0.082, "cells": 127, "mean_from_the_stack_with_no_layer": 0.015}, "r2SCAN": {"vacuum_step_hafnia_less_silica_eV": -1.848, "slab_gap_eV": 4.22, "highest_filled_state_shares": {"O": 0.89, "Si": 0.03, "Hf": 0.0, "Ge": 0.0, "Lu": 0.08}, "lowest_empty_state_shares": {"O": 0.41, "Si": 0.0, "Hf": 0.56, "Ge": 0.01, "Lu": 0.02}, "threshold_shift_V": 0.328, "largest_force_left_eV_per_angstrom": 0.057, "dopants": {"Ge": {"effective_coordination_number": 3.93, "oxygen_bond_angstrom": 1.745, "share_of_its_oxygens_on_Si": 0.62, "share_of_its_oxygens_on_Hf": 0.12}, "Lu": {"effective_coordination_number": 4.82, "oxygen_bond_angstrom": 2.17, "share_of_its_oxygens_on_Si": 0.54, "share_of_its_oxygens_on_Hf": 0.42}}, "Si_O_Si_bridges": 38, "oxygens_on_one_Si": 20, "O_O_bonds": 0}, "structure_from_the_learned_potentials": {"cell_angstrom": [10.5, 10.5, 29.0], "elements": "O Si O Si O O O Si O O Si Si O O Si Si O Si O Si O O O O O O Si O O Si Si O Si O O O O O O O O O Si O Si Si Si Si O O O O O O O O Si Si O O O O Si Si O O Si O O O O Si O O Hf O Hf O O O O O O O Hf Hf O Hf O O O O O O O O O O O Hf O Hf O O O Hf Hf O Hf O Hf O O O O Hf O O O O O Hf Hf Hf O Hf O Hf O O O O O Hf Hf O Hf Hf Hf O Hf O Hf O O O O Ge Lu Lu O O Lu O O Ge O Lu O Lu O O O Lu O", "tags": "100110101110011100010110001110011100100000011001011110001000101100111110121121111111111222122111222222212111222122212121222111112221211222211122111111111111111111111", "positions_angstrom": [[1.907, 7.136, 13.973], [8.084, 5.656, 6.517], [2.458, 1.23, 7.714], [2.08, 0.799, 11.658], [4.073, 6.313, 9.904], [4.621, 7.228, 5.422], [2.852, 2.972, 9.666], [8.967, 0.831, 7.102], [3.613, 8.203, 11.798], [6.004, 8.641, 10.823], [4.192, 2.377, 10.467], [7.81, 8.662, 6.719], [7.625, 8.585, 8.352], [8.182, 6.926, 10.343], [3.152, 6.77, 11.163], [6.709, 9.336, 9.511], [8.011, 5.58, 8.146], [2.859, 3.557, 5.684], [8.404, 7.239, 6.19], [9.015, 5.204, 17.508], [5.014, 1.647, 7.16], [8.486, 9.071, 12.671], [9.816, 6.366, 12.516], [6.356, 9.006, 6.087], [0.539, 3.223, 7.882], [4.599, 8.04, 7.886], [2.723, 5.801, 13.888], [9.47, 4.675, 10.374], [5.648, 6.778, 12.39], [5.016, 5.669, 5.836], [3.93, 6.607, 8.312], [7.632, 10.397, 10.305], [1.203, 7.392, 9.099], [3.15, 5.582, 12.274], [9.648, 1.973, 6.153], [4.716, 5.544, 7.414], [1.227, 0.89, 10.231], [10.43, 6.488, 8.87], [6.643, 5.344, 5.752], [5.637, 10.237, 8.675], [2.336, 6.854, 8.07], [2.965, 3.714, 7.296], [6.07, 1.26, 8.307], [10.047, 3.722, 12.876], [5.165, 8.314, 12.198], [10.417, 3.417, 6.363], [4.815, 8.59, 6.356], [8.632, 10.257, 11.58], [9.85, 0.458, 8.396], [9.976, 9.688, 10.832], [0.093, 2.58, 18.174], [1.872, 2.213, 12.499], [1.645, 7.102, 10.664], [3.967, 4.629, 5.089], [7.546, 1.38, 7.66], [0.984, 8.976, 8.961], [5.839, 9.469, 15.175], [3.644, 0.997, 6.571], [3.87, 9.921, 6.141], [9.304, 4.615, 6.132], [4.678, 3.393, 11.578], [1.226, 3.705, 5.381], [8.985, 5.943, 9.401], [9.356, 4.922, 11.968], [8.76, 9.914, 6.314], [3.258, 1.998, 5.325], [0.262, 10.294, 9.546], [3.639, 0.966, 11.145], [5.566, 2.152, 9.568], [9.98, 8.242, 14.926], [1.609, 10.067, 12.547], [2.073, 2.758, 8.248], [8.421, 7.709, 20.164], [3.212, 9.122, 22.089], [4.814, 3.653, 18.54], [8.575, 10.399, 20.053], [1.459, 8.008, 22.374], [3.262, 7.648, 18.248], [1.326, 0.074, 19.739], [5.144, 5.174, 19.84], [4.963, 8.499, 16.15], [4.982, 2.456, 20.25], [8.507, 6.549, 16.739], [8.323, 5.349, 19.011], [1.555, 3.872, 18.73], [3.283, 6.381, 19.774], [1.434, 2.562, 20.296], [10.21, 0.095, 23.477], [8.459, 4.192, 23.903], [4.958, 4.192, 23.911], [4.19, 5.683, 14.596], [8.461, 1.386, 23.852], [1.462, 9.446, 23.901], [4.979, 7.748, 20.224], [1.496, 7.771, 20.196], [6.271, 2.143, 18.056], [10.209, 9.122, 22.088], [8.458, 9.444, 23.903], [4.959, 6.635, 23.854], [3.211, 5.342, 23.479], [10.207, 1.345, 21.892], [3.212, 0.091, 23.48], [1.456, 6.636, 23.846], [8.41, 2.397, 20.219], [1.456, 1.388, 23.85], [6.212, 2.291, 15.971], [10.333, 6.591, 19.746], [5.577, 4.23, 16.754], [6.71, 0.093, 23.479], [3.212, 3.872, 22.088], [8.458, 2.757, 22.377], [6.192, 3.218, 14.206], [6.706, 3.873, 22.09], [3.211, 1.345, 21.897], [4.96, 9.443, 23.906], [10.131, 1.316, 19.778], [6.704, 6.596, 21.897], [1.905, 4.443, 14.336], [6.707, 9.124, 22.087], [3.197, 4.978, 18.251], [10.209, 6.594, 21.893], [8.458, 8.008, 22.377], [6.708, 5.341, 23.481], [4.901, 8.965, 18.408], [8.019, 1.693, 15.399], [9.646, 1.989, 16.515], [5.486, 0.522, 15.475], [3.201, 1.015, 19.732], [1.462, 4.194, 23.903], [3.211, 6.595, 21.896], [4.963, 1.386, 23.856], [7.772, 4.685, 12.421], [8.461, 6.633, 23.847], [6.714, 6.434, 19.78], [8.534, 9.209, 18.522], [10.211, 3.87, 22.088], [4.96, 8.005, 22.378], [1.461, 2.756, 22.376], [10.21, 5.342, 23.476], [6.718, 9.979, 18.292], [6.681, 1.082, 19.771], [3.334, 10.242, 18.088], [4.959, 2.755, 22.38], [6.708, 1.347, 21.896], [7.422, 9.143, 15.667], [7.21, 6.713, 14.538], [0.09, 5.314, 18.002], [8.436, 7.697, 15.346], [5.408, 4.714, 12.877], [0.462, 8.319, 13.023], [4.943, 10.432, 19.988], [5.549, 9.154, 13.547], [5.629, 6.342, 16.058], [0.352, 2.22, 14.999], [10.203, 8.025, 18.311], [1.034, 3.118, 13.663], [1.459, 5.292, 20.13], [7.758, 7.155, 12.32], [9.632, 0.275, 17.72], [8.124, 2.7, 13.448], [8.764, 3.857, 16.666], [6.248, 7.244, 18.052], [8.655, 1.19, 12.259], [1.608, 9.005, 18.364], [3.138, 2.492, 18.318]]}, "structure_after_r2SCAN": {"cell_angstrom": [10.5, 10.5, 29.0], "elements": "O Si O Si O O O Si O O Si Si O O Si Si O Si O Si O O O O O O Si O O Si Si O Si O O O O O O O O O Si O Si Si Si Si O O O O O O O O Si Si O O O O Si Si O O Si O O O O Si O O Hf O Hf O O O O O O O Hf Hf O Hf O O O O O O O O O O O Hf O Hf O O O Hf Hf O Hf O Hf O O O O Hf O O O O O Hf Hf Hf O Hf O Hf O O O O O Hf Hf O Hf Hf Hf O Hf O Hf O O O O Ge Lu Lu O O Lu O O Ge O Lu O Lu O O O Lu O", "tags": "100110101110011100010110001110011100100000011001011110001000101100111110121121111111111222122111222222212111222122212121222111112221211222211122111111111111111111111", "positions_angstrom": [[1.926, 7.142, 13.973], [8.084, 5.656, 6.517], [2.458, 1.23, 7.714], [2.102, 0.794, 11.633], [4.079, 6.315, 9.903], [4.621, 7.228, 5.422], [2.851, 2.974, 9.665], [8.967, 0.831, 7.102], [3.618, 8.209, 11.788], [6.003, 8.634, 10.792], [4.192, 2.367, 10.451], [7.81, 8.662, 6.719], [7.625, 8.585, 8.352], [8.19, 6.925, 10.319], [3.158, 6.778, 11.155], [6.716, 9.344, 9.501], [8.011, 5.58, 8.146], [2.859, 3.557, 5.684], [8.404, 7.239, 6.19], [8.993, 5.244, 17.453], [5.014, 1.647, 7.16], [8.496, 9.062, 12.662], [9.84, 6.365, 12.48], [6.356, 9.006, 6.087], [0.539, 3.223, 7.882], [4.599, 8.04, 7.886], [2.743, 5.806, 13.876], [9.478, 4.662, 10.341], [5.653, 6.795, 12.375], [5.016, 5.669, 5.836], [3.93, 6.607, 8.312], [7.63, 10.399, 10.321], [1.203, 7.393, 9.096], [3.154, 5.586, 12.261], [9.648, 1.973, 6.153], [4.716, 5.544, 7.414], [1.221, 0.893, 10.227], [10.43, 6.488, 8.87], [6.643, 5.344, 5.752], [5.637, 10.237, 8.675], [2.336, 6.854, 8.07], [2.965, 3.714, 7.296], [6.07, 1.26, 8.307], [10.092, 3.722, 12.818], [5.174, 8.326, 12.166], [10.417, 3.417, 6.363], [4.815, 8.59, 6.356], [8.651, 10.243, 11.573], [9.85, 0.458, 8.396], [9.982, 9.667, 10.82], [0.112, 2.651, 18.094], [1.928, 2.214, 12.469], [1.648, 7.111, 10.666], [3.967, 4.629, 5.089], [7.546, 1.38, 7.66], [0.984, 8.976, 8.961], [5.862, 9.518, 15.116], [3.644, 0.997, 6.571], [3.87, 9.921, 6.141], [9.304, 4.615, 6.132], [4.667, 3.37, 11.58], [1.226, 3.705, 5.381], [8.992, 5.936, 9.387], [9.385, 4.923, 11.932], [8.76, 9.914, 6.314], [3.258, 1.998, 5.325], [0.266, 10.293, 9.538], [3.655, 0.942, 11.105], [5.571, 2.156, 9.565], [10.007, 8.254, 14.879], [1.641, 10.069, 12.532], [2.073, 2.758, 8.248], [8.418, 7.792, 20.088], [3.21, 9.216, 22.005], [4.813, 3.746, 18.469], [8.575, 10.481, 19.973], [1.457, 8.102, 22.29], [3.258, 7.748, 18.173], [1.324, 0.166, 19.656], [5.14, 5.266, 19.765], [4.97, 8.565, 16.085], [4.978, 2.548, 20.172], [8.51, 6.592, 16.684], [8.277, 5.404, 18.939], [1.551, 3.964, 18.662], [3.276, 6.481, 19.692], [1.438, 2.652, 20.216], [10.208, 0.189, 23.393], [8.457, 4.286, 23.819], [4.956, 4.286, 23.827], [4.211, 5.694, 14.574], [8.459, 1.48, 23.768], [1.46, 9.54, 23.817], [4.976, 7.844, 20.145], [1.489, 7.866, 20.107], [6.276, 2.225, 17.996], [10.207, 9.216, 22.004], [8.456, 9.538, 23.819], [4.957, 6.729, 23.77], [3.209, 5.436, 23.395], [10.205, 1.439, 21.809], [3.21, 0.185, 23.396], [1.455, 6.73, 23.762], [8.418, 2.49, 20.132], [1.454, 1.482, 23.766], [6.22, 2.345, 15.919], [10.334, 6.682, 19.666], [5.599, 4.307, 16.7], [6.708, 0.187, 23.396], [3.21, 3.966, 22.004], [8.456, 2.851, 22.293], [6.221, 3.246, 14.16], [6.704, 3.967, 22.006], [3.209, 1.439, 21.813], [4.958, 9.537, 23.823], [10.128, 1.394, 19.696], [6.702, 6.69, 21.814], [1.931, 4.439, 14.314], [6.705, 9.218, 22.003], [3.195, 5.072, 18.189], [10.207, 6.688, 21.809], [8.456, 8.102, 22.293], [6.706, 5.435, 23.397], [4.897, 9.066, 18.335], [8.022, 1.731, 15.378], [9.662, 2.028, 16.457], [5.514, 0.57, 15.42], [3.194, 1.112, 19.646], [1.46, 4.288, 23.819], [3.209, 6.69, 21.812], [4.961, 1.48, 23.772], [7.806, 4.691, 12.398], [8.459, 6.727, 23.763], [6.71, 6.516, 19.707], [8.516, 9.281, 18.449], [10.209, 3.964, 22.004], [4.958, 8.099, 22.294], [1.459, 2.85, 22.292], [10.209, 5.436, 23.392], [6.713, 10.076, 18.222], [6.68, 1.166, 19.697], [3.336, 10.349, 18.002], [4.957, 2.849, 22.296], [6.706, 1.441, 21.812], [7.441, 9.181, 15.614], [7.228, 6.744, 14.492], [0.063, 5.378, 17.955], [8.456, 7.733, 15.293], [5.424, 4.717, 12.835], [0.488, 8.312, 12.971], [4.933, 10.523, 19.912], [5.578, 9.187, 13.499], [5.66, 6.404, 16.01], [0.347, 2.227, 14.929], [10.192, 8.106, 18.23], [1.071, 3.119, 13.612], [1.456, 5.387, 20.06], [7.763, 7.151, 12.288], [9.643, 0.331, 17.654], [8.167, 2.702, 13.415], [8.763, 3.894, 16.613], [6.266, 7.35, 17.988], [8.728, 1.169, 12.263], [1.591, 9.109, 18.249], [3.142, 2.584, 18.235]]}, "run_times": ["melt and quench of 2 cells with the learned potential PET-MAD, 64 runs (165 atoms): 2,014 to 6,081 s each on 4 vCPUs (AMD EPYC, Intel Xeon).", "r²SCAN relaxation, 128 runs (165 atoms): 111 to 1,196 s each on 16 vCPUs (AMD EPYC, Intel Xeon).", "HSE06 single point, 4 runs (165 atoms): 721 to 975 s each on 16 vCPUs (AMD EPYC, Intel Xeon)."]}